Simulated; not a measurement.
{"material": "NbReSi", "space_group": "P-62m (189)", "method": "Plane-wave PAW DFT in our DFT code, on a perfect, fully ordered crystal, which may really be disordered, or stable only at another pressure or temperature. The main method, r²SCAN, relaxed it at 0 K within its space group, and searched its primitive cell for a lower electronic or magnetic state. Its Fermi surface is in r²SCAN, PBEsol, LAK (the meta-GGA of Lebeda, Aschebrock and Kümmel), HSE06 and r²SCAN with spin–orbit coupling, all from that structure and any moments, with no further search. Spin–orbit coupling is left out unless it's named. The interpolated bands were cut into sheets at a row of energies, for a thermal mean at 295 K, and Chambers's formula was summed over the electrons' semiclassical orbits on them, without magnetic breakdown. Except in any section on phonons, the scattering isn't calculated. Every state is assumed to have either the same mean free path λ or the same relaxation time, whose size then cancels from the weak-field Hall coefficient. In r²SCAN with spin–orbit coupling the sheets are the program's coarser ones, since the run with the usual ones failed. The Hall tensors for assumed scattering in r²SCAN with spin–orbit coupling, at 295 K, and any bands' parts of them, come instead from further runs, in which our own code summed the weak-field limit of Chambers's formula over the sheets' triangles, with no orbits. Those sheets were cut at the usual accuracy.", "definitions": "The Hall tensor R is that of E = (R B) × J, and is negative for electrons. Its mean is a third of its trace. The Hall density is 1/|eR|, from that mean, and counts the carriers only for a single round pocket. ρλ is the resistivity times an equal path, and its mean is that of the mean conductivity. The Hall mobility is the size of the mean R over the mean resistivity, so in an anisotropic metal it mixes directions. It's left out where the anisotropy is extreme, or puts it above the mobility for every choice of axes. The ballistic conductance is per area of the named plane. x lies along a, y in the plane of a and b, and z at right angles to both.", "tests": "Our tests, as shares of a Hall tensor's largest component (or of 0.5e-10 m³/C, if that is more), for assumed scattering: in the main method, finer meshes and sheets moved about 4,000 metals' tensors at 0 K by a median 0.3%, about one in 100 by over 10%, and the worst by 56%. Our own sum over the triangles stands in for the orbits where the usual sheets failed, where ρλ differs over tenfold between directions, or where the tensors at 0 and 295 K lie very far apart. In PBEsol, VASP with BoltzTraP2 repeated 131 cells of up to 8 atoms within a median 2.5% for equal paths and 5% for equal times, though a tenth were over about 20% off, and the worst 73%. The finer settings moved the mean transverse magnetoresistance at 100 T nm by a median 0.3% of itself and up to 20%, where it's over 0.001%. HSE06's k-mesh is twice as coarse as the others', and neither it nor the phonons' meshes were tested.", "lab_check": "Our Hall coefficients missed their lab check, which was fixed beforehand for equal paths. In 15 nonmagnetic compounds at room temperature, two of them silicides and none an aluminide, the main method's differed from the measured ones by a median 59%, with one sign wrong, and 5 of 14 elements' signs were wrong too. For equal times the compounds' differed by 57%, with no sign wrong. With the phonons' own scattering they differed by 39%, with no sign wrong, in the 14 that gave a value. Most of the measurements are of films or were read off figures, and three doubtful ones were left out. Other studies of three of our worst misses, which we looked for only afterwards, differ from those used by up to tenfold and lie nearer to ours, so these figures may overstate our errors up to twofold.", "series": ["Crystals in P-62m with 3 Re, 1+2 Si and 3 X in the primitive cell: Hall coefficients"], "doubts": ["Some of these results are doubtful; see the notes after them."], "with_the_phonons'_scattering": "Its phonons weren't calculated, so its stability is unchecked too.", "Hall_coefficient_at_295_K_for_assumed_scattering_1e-10_m3_C": {"r²SCAN": {"equal_mean_free_paths": {"field along a": -0.276, "field along c": -0.717, "mean": -0.423}, "equal_relaxation_times": {"field along a": -2.9, "field along c": -3.34, "mean": -3.05}}, "PBEsol": {"equal_mean_free_paths": {"field along a": 0.837, "field along c": 0.178, "mean": 0.617}, "equal_relaxation_times": {"field along a": -1.42, "field along c": 0.369, "mean": -0.826}}, "LAK": {"equal_mean_free_paths": {"field along a": -1.79, "field along c": -1.83, "mean": -1.8}, "equal_relaxation_times": {"field along a": -4.56, "field along c": -9.35, "mean": -6.15}}, "HSE06": {"equal_mean_free_paths": {"field along a": -2.75, "field along c": -1.9, "mean": -2.47}, "equal_relaxation_times": {"field along a": -4.79, "field along c": -9.82, "mean": -6.47}}, "r²SCAN with spin–orbit coupling": {"equal_mean_free_paths": {"field along a": -1.23, "field along c": -2.11, "mean": -1.52}, "equal_relaxation_times": {"field along a": -3.37, "field along c": -4.45, "mean": -3.73}}}, "its_mean_for_equal_paths": {"sign": "The methods disagree on its sign.", "range_across_methods_1e-10_m3_C": 3.09, "as_percent_of_their_mean_size": 230.0, "equal_times_give_the_opposite_sign_in": ["PBEsol"]}, "from_that_mean": {"r²SCAN": {"sign": "as of electrons", "Hall_density_1e22_per_cm3": 14.8, "Hall_density_per_atom": 2.19, "Hall_mobility_for_each_nm_of_path_cm2_V_s": 0.233}, "LAK": {"sign": "as of electrons", "Hall_density_1e22_per_cm3": 3.46, "Hall_density_per_atom": 0.514, "Hall_mobility_for_each_nm_of_path_cm2_V_s": 0.962}, "HSE06": {"sign": "as of electrons", "Hall_density_1e22_per_cm3": 2.53, "Hall_density_per_atom": 0.375, "Hall_mobility_for_each_nm_of_path_cm2_V_s": 1.27}, "r²SCAN with spin–orbit coupling": {"sign": "as of electrons", "Hall_density_1e22_per_cm3": 4.1, "Hall_density_per_atom": 0.609, "Hall_mobility_for_each_nm_of_path_cm2_V_s": 0.81}}, "by_band_in_r²SCAN_for_equal_paths": {"about": "The bands near the Fermi level, upwards in energy, but for those with next to no part. Two that a screw axis sticks together on a face of the zone count as one.", "bands": [{"percent_of_the_conductivity": 37.6, "part_of_the_mean_Hall_coefficient_1e-10_m3_C": -0.098}, {"percent_of_the_conductivity": 33.1, "part_of_the_mean_Hall_coefficient_1e-10_m3_C": 2.42}, {"percent_of_the_conductivity": 28.6, "part_of_the_mean_Hall_coefficient_1e-10_m3_C": -2.27}, {"percent_of_the_conductivity": 0.6, "part_of_the_mean_Hall_coefficient_1e-10_m3_C": -0.469}]}, "magnetoresistance": {"about": "The rise of the resistivity in a field, in % and to no finer than 0.001, for equal paths. It depends only on the field times the path. A mean is over fields and currents along x, y and z. These values have no lab check.", "transverse_mean": {"r²SCAN": {"100 T nm": 2.0, "1000 T nm": 51.0}, "PBEsol": {"100 T nm": 1.9, "1000 T nm": 51.0}, "LAK": {"100 T nm": 2.0, "1000 T nm": 53.0}, "HSE06": {"100 T nm": 1.9, "1000 T nm": 52.0}, "r²SCAN with spin–orbit coupling": {"100 T nm": 1.8, "1000 T nm": 50.0}}, "longitudinal_mean": {"r²SCAN": {"100 T nm": 1.0, "1000 T nm": 20.0}, "PBEsol": {"100 T nm": 0.96, "1000 T nm": 20.0}, "LAK": {"100 T nm": 1.0, "1000 T nm": 21.0}, "HSE06": {"100 T nm": 1.0, "1000 T nm": 21.0}, "r²SCAN with spin–orbit coupling": {"100 T nm": 0.85, "1000 T nm": 19.0}}, "in_r²SCAN_at_100_T_nm": {"field along x": {"current along x": 1.3, "current along y": 2.8, "current along z": 1.4}, "field along y": {"current along x": 2.8, "current along y": 1.3, "current along z": 1.4}, "field along z": {"current along x": 1.7, "current along y": 1.7, "current along z": 0.44}}}, "Fermi_surface": {"r²SCAN": {"rho_lambda_1e-16_ohm_m2": {"along a": 26.2, "along c": 11.3, "mean": 18.2}, "mean_speed_1e5_m_s": 3.0, "ballistic_conductance_1e15_S_m2": {"(0001)": 0.552, "(10-10)": 0.313, "(11-20)": 0.313, "(10-11)": 0.509}}, "PBEsol": {"rho_lambda_1e-16_ohm_m2": {"along a": 25.5, "along c": 11.0, "mean": 17.7}, "mean_speed_1e5_m_s": 2.84, "ballistic_conductance_1e15_S_m2": {"(0001)": 0.568, "(10-10)": 0.324, "(11-20)": 0.323, "(10-11)": 0.522}}, "LAK": {"rho_lambda_1e-16_ohm_m2": {"along a": 28.6, "along c": 11.1, "mean": 18.7}, "mean_speed_1e5_m_s": 3.11, "ballistic_conductance_1e15_S_m2": {"(0001)": 0.552, "(10-10)": 0.294, "(11-20)": 0.294, "(10-11)": 0.505}}, "HSE06": {"rho_lambda_1e-16_ohm_m2": {"along a": 31.8, "along c": 11.0, "mean": 19.5}, "mean_speed_1e5_m_s": 3.62, "ballistic_conductance_1e15_S_m2": {"(0001)": 0.55, "(10-10)": 0.272, "(11-20)": 0.271, "(10-11)": 0.499}}, "r²SCAN with spin–orbit coupling": {"rho_lambda_1e-16_ohm_m2": {"along a": 27.9, "along c": 11.4, "mean": 18.8}, "mean_speed_1e5_m_s": 2.77, "ballistic_conductance_1e15_S_m2": {"(0001)": 0.543, "(10-10)": 0.298, "(11-20)": 0.299, "(10-11)": 0.498}}}, "at_0_K": {"Hall_coefficient_1e-10_m3_C": {"r²SCAN": {"equal_mean_free_paths": {"field along a": 0.873, "field along c": -0.545, "mean": 0.4}, "equal_relaxation_times": {"field along a": -2.61, "field along c": -1.96, "mean": -2.39}}}, "largest_change_of_a_component_with_finer_meshes_and_sheets_in_r²SCAN": {"equal_mean_free_paths": {"1e-10_m3_C": 0.013, "percent_of_the_largest_component": 1.5}, "equal_relaxation_times": {"1e-10_m3_C": 0.008, "percent_of_the_largest_component": 0.3}}}, "copper_calculated_likewise": {"Hall_coefficient_at_295_K_1e-10_m3_C": {"with_the_phonons'_scattering": {"r²SCAN": -0.399, "PBEsol": -0.389, "RPBE": -0.477}, "equal_mean_free_paths": {"r²SCAN": -0.357, "PBEsol": -0.358, "LAK": -0.35, "HSE06": -0.375}, "equal_relaxation_times": {"r²SCAN": -0.452, "PBEsol": -0.453, "LAK": -0.444, "HSE06": -0.472}}, "transverse_magnetoresistance_at_100_T_nm_percent": {"r²SCAN": 0.027, "PBEsol": 0.027, "LAK": 0.027, "HSE06": 0.028}}, "structure_in_r²SCAN": {"conventional_cell": {"lengths_A": [6.8282, 6.8282, 3.3091], "angles_deg": [90.0, 90.0, 120.0]}, "primitive_vectors_A": [[6.8282, 0.0, 0.0], [-3.4141, 5.9134, 0.0], [0.0, 0.0, 3.3091]], "fractional_sites": [["Nb", 0.4024, 0.0, 0.0], ["Nb", 0.0, 0.4024, 0.0], ["Nb", 0.5976, 0.5976, 0.0], ["Re", 0.7424, 0.0, 0.5], ["Re", 0.0, 0.7424, 0.5], ["Re", 0.2576, 0.2576, 0.5], ["Si", 0.0, 0.0, 0.0], ["Si", 0.3333, 0.6667, 0.5], ["Si", 0.6667, 0.3333, 0.5]]}, "notes_on_the_results": {"doubts": ["In HSE06 the program warned of a possible lower state, with a gap or unpaired spins, though true metals can get that warning too. None was searched for.", "In r²SCAN its bands' parts of the mean Hall coefficient for equal paths nearly cancel, so unequal scattering could change even its sign.", "In r²SCAN its ρλ differs 2.3-fold between directions, so a polycrystal's Hall coefficient can lie far from this mean."]}, "run_times": ["r²SCAN relaxation of the crystal, with a search for lower electronic states, in our DFT code (9 atoms): 76 s on 32 vCPUs (AMD EPYC).", "r²SCAN Fermi sheets at 295 K, with their orbits in a magnetic field, in our DFT code (9 atoms): 838 s on 16 vCPUs (Intel Xeon).", "r²SCAN Fermi sheets at 0 K, with their orbits in a magnetic field, in our DFT code, 2 runs (9 atoms): 51 to 105 s each on 16 vCPUs (Intel Xeon).", "PBEsol Fermi sheets at 295 K, with their orbits in a magnetic field, in our DFT code (9 atoms): 180 s on 16 vCPUs (AMD EPYC).", "LAK Fermi sheets at 295 K, with their orbits in a magnetic field, in our DFT code (9 atoms): 178 s on 16 vCPUs (AMD EPYC).", "HSE06 Fermi sheets at 295 K, with their orbits in a magnetic field, in our DFT code (9 atoms): 195 s on 16 vCPUs (AMD EPYC).", "r²SCAN with spin–orbit coupling Fermi sheets at 295 K, with their orbits in a magnetic field, in our DFT code, in which at least one calculation stopped for want of memory: 261 s on 16 vCPUs (Intel Xeon).", "r²SCAN with spin–orbit coupling Fermi sheets at 295 K, with their orbits in a magnetic field, in our DFT code (9 atoms): 57 s on 16 vCPUs (AMD EPYC).", "r²SCAN with spin–orbit coupling Fermi sheets at 295 K, for the sum over their triangles, in our DFT code (9 atoms): 843 s on 16 vCPUs (Intel Xeon)."]}